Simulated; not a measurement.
{"material": "amorphous SiO₂/largely crystalline HfO₂ with an oxide layer of Pr, at 10.9×10¹⁴ cations/cm²", "family": "thinner and thicker dipole layers between amorphous silica and largely crystalline hafnia", "design": {"dopant": "Pr", "codopant": null, "share": 50, "cations": 12}, "added_cations_1e14_per_cm2": {"Pr": 10.88}, "method": "Learned potentials made this structure. NEP89 quenched the two films, and PET-MAD relaxed them, and then, with every mass set to 25 u, melted the middle of the stack at 5000 K, held it at 3200 K for 4.5 ps, cooled it to 1400 K in 9 ps and then to 100 K, and relaxed it. r²SCAN in our DFT code at 500 eV (PAW, Γ point, dipole correction) then relaxed it for up to 12 steps, towards 0.12 eV/Å. Atoms tagged 0 stayed where the potentials put them, and those tagged 2 moved as one body. The undoped stacks' and crystalline oxides' values were calculated beforehand in our DFT code, with the same PAW files. A threshold shift is the vacuum step of a blank, which is the same stack with a layer of HfO₂, less this stack's. The learned potential is poor for open 4f shells, so it melted La in place of Pr, and only the DFT relaxation tells the two apart. There Pr is trivalent, with its 4f electrons held in the core, so their levels are left out of the gap. The blank's layer has as many cations as this one. What HSE06 adds to the blank is taken from a blank with eight. No cell was tested for whether bonds still join the silica to the hafnia.", "check_against_measurements": "At this dose the method failed its check. With La, Al and Y, mean shifts from the blank were 0.37 V off, where predicting no shift gives 0.29, though the three came out in the measured order. From the stack with no layer, which wasn't the check's zero, they were 0.20 V off. The measured values were interpolated or scaled from other doses, and the other elements and quantities are unchecked at this one. No measured shift was compared for Pr.", "limits": "There is no silicon channel, gate metal or fixed charge, and the layer was put at the interface by hand. The potentials have no explicit long-range electrostatics. PET-MAD's energies favour large dipoles more than r²SCAN's do, so it probably exaggerates differences between layers. The slab's free faces can set its gap. The melt's height is fixed by an assumed volume for each oxide, which the added thickness mostly repeats.", "note": "This is one small glass. Its step scatters from glass to glass by 0.6 to 1.2 V, depending on the layer, so only the mean of many is a prediction. A state's shares are as our DFT code divides it among the atoms, and another division would give other shares.", "caution": "Some of these results are doubtful; see the notes after them.", "zero_of_the_shifts": "The blank only adds HfO₂ to HfO₂, which should shift nothing, yet its vacuum step lies 0.41 ± 0.05 V from that of the stack with no layer, for an unknown cause. So the zero of these shifts is unsure by about that much, and those from the blank were mostly more negative than the measured ones.", "threshold_shift_of_all_cells_V": {"mean": -0.858, "standard_error": 0.08, "cells": 127, "mean_from_the_stack_with_no_layer": -0.445}, "r2SCAN": {"vacuum_step_hafnia_less_silica_eV": 0.046, "slab_gap_eV": 4.121, "highest_filled_state_shares": {"Si": 0.0, "O": 0.95, "Hf": 0.04, "Pr": 0.01}, "lowest_empty_state_shares": {"Si": 0.2, "O": 0.69, "Hf": 0.01, "Pr": 0.11}, "threshold_shift_V": -1.309, "largest_force_left_eV_per_angstrom": 0.09, "dopants": {"Pr": {"effective_coordination_number": 5.4, "oxygen_bond_angstrom": 2.398, "share_of_its_oxygens_on_Si": 0.47, "share_of_its_oxygens_on_Hf": 0.42}}, "Si_O_Si_bridges": 40, "oxygens_on_one_Si": 16, "O_O_bonds": 0}, "structure_from_the_learned_potentials": {"cell_angstrom": [10.5, 10.5, 31.0], "elements": "Si Si O O Si O Si O Si Si O O O O O O Si O O Si O O Si O O O O O Si O O O O Si O O Si Si O O Si O Si Si O O Si Si O O O O O O Si O O O O O O O Si O O Si O Si Si O O Si O O O Hf Hf O Hf Hf O Hf Hf O O O O O O Hf O O O O O O O O O Hf Hf O O O Hf Hf O O O Hf O O O O Hf O Hf O O Hf Hf O Hf Hf Hf Hf O O O O O Hf O Hf O O O O O Hf O O O Hf O O Pr Pr Pr O O O O O O Pr O O O O Pr Pr O Pr O Pr O Pr Pr O Pr O O Pr", "tags": "101011110001111000100001101100000001100111100011101010011100011000010001112212221112122122111221222121121112122221211122121121211122221121211122111111111111111111111111111111", "positions_angstrom": [[1.839, 1.533, 15.742], [3.743, 7.962, 6.24], [9.211, 4.253, 11.848], [6.683, 7.696, 8.135], [10.165, 5.083, 10.862], [1.298, 7.824, 9.613], [6.362, 7.119, 12.097], [2.758, 5.689, 9.378], [7.82, 4.75, 7.293], [2.595, 2.684, 7.57], [5.491, 1.182, 6.407], [2.104, 0.158, 14.782], [4.924, 2.798, 12.702], [8.291, 0.43, 11.772], [4.936, 7.56, 12.708], [7.615, 5.301, 8.812], [2.109, 6.927, 8.55], [10.08, 1.79, 8.406], [6.109, 6.743, 10.526], [6.416, 6.373, 9.02], [4.412, 10.348, 8.369], [3.906, 3.559, 7.889], [4.159, 0.345, 6.832], [6.233, 10.458, 13.406], [6.882, 5.768, 12.78], [9.396, 4.462, 7.13], [4.179, 1.455, 10.539], [2.274, 8.713, 13.124], [6.806, 7.455, 6.524], [1.114, 6.364, 7.418], [6.284, 1.548, 8.903], [2.072, 2.208, 9.006], [2.573, 7.153, 5.388], [4.028, 4.717, 9.01], [5.128, 5.672, 8.357], [0.2, 3.967, 9.765], [10.146, 7.952, 9.635], [6.64, 1.864, 7.338], [7.368, 5.939, 6.268], [5.673, 7.363, 19.858], [9.874, 0.122, 11.438], [4.728, 10.276, 16.825], [6.919, 9.999, 12.033], [9.496, 8.738, 6.596], [3.752, 9.564, 5.94], [1.523, 3.654, 6.896], [1.154, 9.627, 13.834], [0.528, 2.391, 9.563], [4.391, 4.077, 10.471], [0.493, 5.216, 5.2], [0.314, 4.796, 16.105], [6.892, 3.44, 7.06], [2.36, 2.957, 11.92], [9.544, 8.254, 8.157], [1.056, 6.641, 5.826], [9.622, 6.51, 10.181], [7.372, 8.418, 12.159], [5.998, 10.116, 10.666], [3.296, 7.754, 7.805], [2.926, 1.389, 6.679], [8.011, 1.134, 6.94], [0.082, 1.441, 10.805], [3.878, 2.776, 11.483], [10.473, 7.84, 5.643], [5.292, 7.533, 5.908], [9.605, 1.288, 6.912], [10.063, 10.273, 6.53], [5.182, 0.581, 9.64], [0.107, 3.94, 6.192], [7.954, 8.522, 6.053], [10.096, 2.412, 5.804], [9.799, 6.011, 16.541], [5.83, 3.991, 19.933], [8.673, 9.674, 21.475], [2.063, 3.975, 23.983], [8.783, 0.474, 25.365], [6.619, 2.357, 18.983], [4.781, 7.48, 23.789], [3.536, 0.476, 25.374], [6.197, 2.226, 24.264], [7.446, 2.444, 17.206], [10.228, 0.502, 21.678], [3.761, 0.678, 18.396], [10.034, 3.978, 23.778], [0.661, 2.25, 22.127], [10.032, 0.477, 23.782], [4.832, 2.229, 25.741], [6.063, 9.299, 22.148], [4.782, 0.48, 23.786], [0.95, 5.726, 24.264], [3.447, 2.741, 21.642], [0.034, 7.14, 17.392], [8.419, 3.429, 19.635], [10.031, 7.477, 23.779], [2.062, 7.478, 23.984], [5.939, 2.072, 22.158], [10.08, 2.229, 25.738], [7.64, 9.227, 25.788], [7.64, 5.722, 25.793], [8.799, 9.426, 19.044], [6.197, 9.226, 24.266], [3.521, 9.095, 21.65], [9.656, 9.962, 17.327], [2.389, 2.226, 25.8], [4.846, 4.139, 21.65], [7.132, 0.439, 21.452], [5.3, 0.738, 20.1], [2.39, 9.227, 25.799], [3.269, 7.699, 16.055], [3.534, 7.476, 25.376], [7.312, 0.476, 23.973], [4.782, 3.984, 23.789], [2.062, 0.476, 23.986], [7.695, 0.605, 19.476], [0.949, 2.226, 24.268], [8.675, 1.851, 21.711], [1.993, 9.228, 20.39], [6.03, 5.819, 22.173], [10.081, 9.222, 25.739], [8.786, 7.472, 25.365], [1.916, 5.498, 20.188], [7.639, 2.224, 25.787], [4.065, 0.902, 21.722], [10.046, 7.241, 21.64], [0.948, 9.225, 24.267], [4.912, 7.534, 21.646], [7.312, 3.976, 23.974], [2.076, 0.999, 17.278], [2.813, 5.704, 18.498], [3.103, 9.109, 18.683], [7.309, 7.474, 23.981], [3.534, 3.976, 25.375], [10.081, 5.723, 25.736], [8.785, 3.973, 25.363], [0.791, 5.675, 22.112], [0.75, 9.192, 22.162], [4.832, 5.727, 25.75], [7.205, 3.362, 14.332], [2.389, 5.727, 25.795], [9.757, 3.706, 21.441], [5.123, 4.593, 16.088], [3.607, 5.754, 21.308], [4.834, 9.229, 25.745], [6.195, 5.724, 24.272], [6.187, 7.882, 15.46], [0.198, 8.895, 14.876], [7.543, 5.8, 19.621], [5.445, 2.395, 15.563], [6.95, 5.574, 15.162], [9.887, 9.256, 10.557], [8.596, 5.22, 17.367], [2.902, 2.676, 15.334], [1.142, 7.362, 20.22], [8.841, 5.548, 21.53], [9.005, 6.713, 15.299], [0.945, 3.76, 13.564], [4.828, 2.283, 17.942], [2.681, 0.673, 20.231], [7.458, 8.535, 17.828], [0.215, 10.214, 19.818], [1.344, 8.889, 16.982], [8.35, 8.98, 15.677], [2.493, 5.349, 13.935], [9.676, 3.029, 17.594], [0.347, 2.074, 15.513], [4.425, 9.108, 14.496], [9.007, 7.614, 19.955], [2.805, 6.599, 12.175], [2.901, 5.238, 16.279], [0.872, 5.534, 11.812], [7.108, 3.396, 12.183], [0.2, 10.44, 12.805], [0.506, 4.067, 19.872], [5.098, 8.051, 17.688]]}, "structure_after_r2SCAN": {"cell_angstrom": [10.5, 10.5, 31.0], "elements": "Si Si O O Si O Si O Si Si O O O O O O Si O O Si O O Si O O O O O Si O O O O Si O O Si Si O O Si O Si Si O O Si Si O O O O O O Si O O O O O O O Si O O Si O Si Si O O Si O O O Hf Hf O Hf Hf O Hf Hf O O O O O O Hf O O O O O O O O O Hf Hf O O O Hf Hf O O O Hf O O O O Hf O Hf O O Hf Hf O Hf Hf Hf Hf O O O O O Hf O Hf O O O O O Hf O O O Hf O O Pr Pr Pr O O O O O O Pr O O O O Pr Pr O Pr O Pr O Pr Pr O Pr O O Pr", "tags": "101011110001111000100001101100000001100111100011101010011100011000010001112212221112122122111221222121121112122221211122121121211122221121211122111111111111111111111111111111", "positions_angstrom": [[1.894, 1.61, 15.589], [3.743, 7.962, 6.24], [9.186, 4.248, 11.741], [6.683, 7.696, 8.135], [10.159, 5.108, 10.808], [1.308, 7.832, 9.607], [6.359, 7.264, 12.072], [2.767, 5.695, 9.379], [7.82, 4.75, 7.293], [2.595, 2.684, 7.57], [5.491, 1.182, 6.407], [2.168, 0.212, 14.663], [4.933, 2.733, 12.667], [8.297, 0.494, 11.651], [4.904, 7.756, 12.501], [7.615, 5.301, 8.812], [2.109, 6.927, 8.55], [10.08, 1.79, 8.406], [6.174, 6.649, 10.553], [6.416, 6.373, 9.02], [4.412, 10.348, 8.369], [3.906, 3.559, 7.889], [4.159, 0.345, 6.832], [6.399, 10.456, 13.449], [6.883, 6.004, 12.899], [9.396, 4.462, 7.13], [4.14, 1.46, 10.486], [2.298, 8.854, 12.933], [6.806, 7.455, 6.524], [1.114, 6.364, 7.418], [6.284, 1.548, 8.903], [2.072, 2.208, 9.006], [2.573, 7.153, 5.388], [4.028, 4.717, 9.01], [5.128, 5.672, 8.357], [0.214, 4.023, 9.678], [10.15, 7.985, 9.639], [6.64, 1.864, 7.338], [7.368, 5.939, 6.268], [5.866, 7.321, 19.582], [9.878, 0.202, 11.386], [4.815, 10.331, 16.552], [6.969, 10.077, 12.001], [9.496, 8.738, 6.596], [3.752, 9.564, 5.94], [1.523, 3.654, 6.896], [1.184, 9.711, 13.714], [0.533, 2.44, 9.543], [4.446, 4.073, 10.458], [0.493, 5.216, 5.2], [0.33, 4.776, 15.747], [6.892, 3.44, 7.06], [2.356, 2.951, 11.828], [9.544, 8.254, 8.157], [1.056, 6.641, 5.826], [9.602, 6.55, 10.155], [7.434, 8.495, 12.044], [5.969, 10.155, 10.69], [3.296, 7.754, 7.805], [2.926, 1.389, 6.679], [8.011, 1.134, 6.94], [0.089, 1.519, 10.786], [3.876, 2.76, 11.458], [10.473, 7.84, 5.643], [5.292, 7.533, 5.908], [9.605, 1.288, 6.912], [10.063, 10.273, 6.53], [5.175, 0.593, 9.638], [0.107, 3.94, 6.192], [7.954, 8.522, 6.053], [10.096, 2.412, 5.804], [10.008, 6.083, 16.339], [5.998, 4.026, 19.635], [8.924, 9.677, 21.162], [2.332, 3.956, 23.683], [9.052, 0.455, 25.065], [6.77, 2.392, 18.718], [5.05, 7.461, 23.49], [3.805, 0.457, 25.075], [6.466, 2.206, 23.965], [7.576, 2.62, 16.962], [10.51, 0.488, 21.358], [3.928, 0.714, 18.162], [10.303, 3.959, 23.479], [0.922, 2.241, 21.818], [10.302, 0.458, 23.483], [5.101, 2.21, 25.441], [6.326, 9.285, 21.847], [5.051, 0.461, 23.487], [1.219, 5.707, 23.965], [3.694, 2.722, 21.358], [0.628, 6.934, 17.094], [8.602, 3.442, 19.455], [10.3, 7.458, 23.48], [2.331, 7.459, 23.685], [6.206, 2.072, 21.851], [10.349, 2.21, 25.439], [7.909, 9.208, 25.489], [7.909, 5.703, 25.494], [8.9, 9.406, 18.805], [6.466, 9.207, 23.967], [3.765, 9.063, 21.37], [9.722, 9.922, 17.084], [2.658, 2.207, 25.5], [5.067, 4.131, 21.376], [7.39, 0.453, 21.195], [5.441, 0.726, 19.787], [2.66, 9.208, 25.5], [3.312, 7.797, 15.835], [3.804, 7.457, 25.077], [7.581, 0.457, 23.673], [5.051, 3.964, 23.489], [2.331, 0.457, 23.687], [7.873, 0.648, 19.212], [1.218, 2.207, 23.968], [8.956, 1.82, 21.448], [2.216, 9.188, 20.13], [6.309, 5.797, 21.862], [10.35, 9.203, 25.439], [9.055, 7.454, 25.066], [2.185, 5.485, 19.932], [7.908, 2.205, 25.488], [4.279, 0.864, 21.44], [10.293, 7.222, 21.336], [1.217, 9.206, 23.968], [5.139, 7.516, 21.366], [7.581, 3.957, 23.675], [2.188, 1.1, 17.116], [3.227, 5.827, 18.362], [3.268, 9.15, 18.406], [7.578, 7.455, 23.681], [3.804, 3.957, 25.076], [10.35, 5.704, 25.436], [9.054, 3.954, 25.064], [1.053, 5.643, 21.818], [0.991, 9.176, 21.878], [5.101, 5.708, 25.451], [7.191, 3.563, 14.191], [2.658, 5.708, 25.496], [10.005, 3.692, 21.144], [5.08, 4.802, 15.932], [3.839, 5.751, 21.118], [5.103, 9.21, 25.446], [6.464, 5.705, 23.972], [6.219, 7.894, 15.265], [0.259, 8.928, 14.732], [7.718, 5.782, 19.484], [5.396, 2.606, 15.334], [7.08, 5.639, 15.234], [9.941, 9.319, 10.52], [8.831, 5.352, 17.262], [2.887, 2.794, 15.122], [1.383, 7.326, 19.949], [9.108, 5.537, 21.301], [9.122, 6.893, 15.248], [0.999, 3.827, 13.488], [4.97, 2.319, 17.695], [2.817, 0.651, 20.045], [7.521, 8.568, 17.611], [0.43, 10.111, 19.476], [1.405, 9.048, 16.81], [8.328, 9.083, 15.425], [2.581, 5.445, 13.771], [9.822, 3.134, 17.38], [0.38, 2.08, 15.369], [4.456, 9.219, 14.366], [9.239, 7.589, 19.661], [2.758, 6.764, 12.071], [2.842, 5.503, 16.108], [0.862, 5.563, 11.744], [6.947, 3.844, 12.06], [0.179, 10.547, 12.763], [0.737, 4.073, 19.525], [5.158, 8.025, 17.468]]}, "notes_on_the_results": {"known_limit": "Where our DFT code holds a lanthanide's 4f shell in the core, it uses pslibrary's PAW files with an added f projector. That projector was set by agreement with VASP, so a repeat in VASP isn't wholly independent. "}, "run_times": ["melt and quench of 2 cells with the learned potential PET-MAD, 64 runs (174 atoms): 2,315 to 6,805 s each on 4 vCPUs (AMD EPYC, Intel Xeon).", "r²SCAN relaxation in our DFT code, 128 runs (174 atoms): 188 to 1,014 s each on 16 vCPUs (AMD EPYC, Intel Xeon).", "HSE06 single point in our DFT code, 4 runs (174 atoms): 614 to 946 s each on 16 vCPUs (AMD EPYC, Intel Xeon)."]}